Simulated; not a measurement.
{"material": "amorphous Al₆₇B₃₃ oxynitride with 24% N", "nominal_atomic_percent": {"Al": 28.64, "B": 14.11, "N": 13.74, "O": 43.51}, "how_its_cells_were_made": "The learned potential PET-MAD-S 1.6 cooled 6 melts of about 101 atoms (starting temperature 3200 to 4000 K) at 88 to 110 K/ps, with its pressure corrected to DFT's, to 45% of their starting temperature, and then to 300 K in a few ps. VASP, in r²SCAN+rVV10 without spin, then relaxed each glass's atoms and volume at 0 K. Springs kept the hot anions from pairing. So fast a quench leaves more disorder than a real glass has, and the composition may really crystallise or unmix.", "caution": "Some of these results are doubtful; see the notes after them.", "cell": "Number 4 of 6. One cell's values scatter about the glass's.", "atoms_in_the_cell": {"Al": 30, "B": 14, "N": 14, "O": 45}, "structure": {"method": "A learned potential's quench, last relaxed in r²SCAN+rVV10 by our DFT code.", "cubic_cell_side_angstrom": 10.296, "positions_angstrom": {"Al": [[1.04, 4.99, 10.02], [5.72, 9.58, 6.85], [10.23, 3.29, 4.59], [8.84, 1.36, 2.43], [10.15, 9.89, 4.16], [8.55, 2.57, 7.17], [10.08, 2.47, 9.94], [3.42, 5.7, 1.04], [3.68, 8.64, 0.3], [2.72, 10.12, 4.38], [1.49, 9.09, 7.41], [5.87, 3.45, 0.41], [7.34, 0.85, 5.07], [7.72, 5.37, 8.94], [4.66, 4.77, 5.84], [6.81, 7.95, 9.0], [3.87, 1.21, 1.91], [6.29, 7.04, 5.29], [4.56, 5.67, 8.98], [8.1, 5.29, 5.98], [5.22, 9.39, 3.53], [2.38, 4.02, 2.79], [1.3, 1.36, 6.55], [8.7, 8.61, 6.46], [1.78, 0.12, 9.84], [7.74, 1.05, 9.81], [0.19, 4.18, 7.39], [1.73, 5.74, 5.22], [9.17, 8.54, 1.43], [3.37, 6.94, 3.41]], "B": [[7.08, 7.08, 2.78], [8.31, 4.85, 3.36], [1.26, 1.42, 2.89], [9.71, 7.77, 9.18], [0.42, 6.76, 7.64], [3.33, 2.54, 5.66], [3.74, 7.46, 6.14], [3.64, 3.25, 7.9], [6.25, 2.03, 2.68], [8.52, 4.26, 0.9], [5.07, 1.51, 8.7], [0.44, 7.41, 3.32], [1.93, 7.24, 9.38], [6.11, 9.28, 0.61]], "N": [[7.28, 1.62, 3.41], [2.89, 6.18, 9.54], [8.56, 4.45, 7.56], [5.3, 2.41, 1.81], [3.58, 6.2, 5.4], [8.92, 4.55, 4.58], [7.36, 4.41, 0.15], [0.02, 1.89, 3.41], [5.38, 8.46, 9.99], [10.28, 2.63, 6.34], [2.2, 8.63, 9.41], [0.54, 6.64, 9.16], [10.13, 8.14, 7.57], [0.76, 5.78, 6.71]], "O": [[6.16, 6.26, 8.53], [6.01, 9.96, 5.14], [1.15, 9.99, 5.65], [1.54, 4.15, 4.36], [8.38, 7.06, 9.17], [9.76, 4.2, 0.26], [7.65, 7.68, 1.76], [8.62, 4.11, 2.26], [4.3, 3.24, 5.1], [2.67, 1.43, 5.28], [8.59, 1.87, 0.79], [1.6, 6.71, 3.73], [1.48, 0.05, 3.11], [4.97, 0.5, 7.83], [5.1, 7.89, 6.38], [3.5, 7.42, 1.66], [5.67, 9.67, 1.85], [3.3, 0.14, 0.61], [9.19, 9.92, 2.55], [1.89, 4.71, 1.25], [7.33, 5.84, 3.28], [7.19, 1.89, 6.41], [1.59, 0.47, 8.05], [9.75, 8.81, 10.09], [6.16, 1.9, 9.47], [0.85, 1.32, 0.33], [3.71, 5.21, 2.82], [2.37, 2.22, 2.49], [4.34, 4.42, 7.65], [0.98, 3.61, 8.87], [2.75, 2.88, 6.92], [10.14, 8.12, 4.31], [6.28, 5.32, 5.71], [7.33, 9.76, 0.07], [3.64, 8.58, 4.13], [4.14, 0.52, 3.48], [2.79, 8.19, 6.7], [3.99, 2.4, 8.89], [6.08, 7.7, 3.64], [0.09, 7.39, 2.03], [4.67, 4.7, 0.17], [8.75, 10.05, 5.36], [7.95, 7.12, 5.86], [7.24, 9.01, 7.56], [8.93, 1.72, 8.68]]}}, "density": {"method": "The volume that VASP's r²SCAN+rVV10 gave after the learned potential's quench.", "known_error": "It was 4% from the measured density (root mean square) in 45 oxide glasses and dense films.", "g_per_cm3": 2.86}, "thermal_conductivity": {"method": "Calculated by the harmonic theory of Allen and Feldman, in r²SCAN+rVV10 without spin, by our plane-wave PAW DFT code. That relaxed the cell's atoms again at its volume, to 0.003 eV/Å, and found its force constants by perturbation theory, at 500 eV and Γ. They were interpolated to 4×4×4 wavevectors, with the long-ranged forces of the Born charges. A mode's diffusivity sums its couplings to the others by the heat flux, and we gave that sum's delta function a Gaussian's standard deviation of 1.7 meV, which is four spacings of the lower half of the modes. The modes have Bose–Einstein statistics, and the structure is frozen at every temperature. Anharmonicity, the long free paths of sound waves, any electrons' heat and a film's interfaces are left out.", "known_error": "It usually reads low, and it failed its check on films. For about 55 bulk oxide glasses at room temperature, it gave a median 0.8 of the measured value, and 0.65 to 1.1 for eight in ten. About a quarter of those were measured as diffusivities, which we multiplied by our own heat capacities. For 19 oxide and nitride films the median was 0.8 too, but that range was 0.5 to 1.6, and it predicted the changes between one laboratory's films no better than assuming none. In–Zn and In–Ga–Zn oxides read 0.45 to 0.75, and no oxide of Hf or Zr could be checked. Other temperatures are nearly unchecked, and the cold values can be much lower still, as Si₃N₄'s was at 100 K.", "at_300_k_w_per_m_k": 1.23, "along_x_y_and_z_at_300_k_w_per_m_k": [1.25, 1.24, 1.21], "by_temperature_w_per_m_k": {"100 K": 0.494, "150 K": 0.764, "200 K": 0.968, "250 K": 1.12, "300 K": 1.23, "400 K": 1.38, "500 K": 1.46, "600 K": 1.52}}, "dielectric_response": {"method": "Perturbation theory in r²SCAN+rVV10 by our DFT code, on a shifted 2×2×2 mesh, with the ions' part from the harmonic modes at Γ. One soft mode can dominate that part in a cell.", "known_error": "These weren't themselves checked against measurements. In 356 oxide cells both constants were a median 2% above those of a method in VASP, whose static constant erred by about 25% against measured oxides. That one was 1.6 to 1.8 times too high for five of nine films with much La or Zr, and only 0.4 to 0.6 of the four highest measured constants, those of Nb₂O₅, SrTa₂O₆, LaLuO₃ and a bismuth borate.", "electronic_dielectric_constant": 2.99, "static_dielectric_constant": 8.25, "mean_born_charges_e": {"Al": 2.76, "B": 2.13, "N": -2.13, "O": -1.84}}, "notes_on_the_results": {"caution": ["In this cell, as last relaxed in r²SCAN+rVV10 by our DFT code, boron has only two neighbours within 2 Å at 1 of 14 sites. The learned potential's fast quench often leaves such atoms, which a real glass needn't have. In r²SCAN+rVV10, cells with them typically have a harmonic mode at 1,800 to 2,100 cm⁻¹, which cells without them lack."]}, "run_times": ["r²SCAN+rVV10 relaxation, perturbation theory with a field and Allen–Feldman sums in our DFT code (103 atoms): 296 s on 16 vCPUs (AMD EPYC)."]}